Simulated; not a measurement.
{"formula": "CsTlNiBr4", "space_group": "P2_1/m", "property": "relaxed structure and formation energy", "method": {"name": "r²SCAN+U+rVV10 (U = 2.4 eV on Ni)", "program": "our DFT code", "known_error": "On oxides and halides with a U in our tests, it missed measured formation enthalpies by 0.03 eV per atom and volumes by 2% on average. Its competing phases and elements may have used any of our builds. Put on one zero, their energies agreed within 0.13 meV per atom in nine of ten, but about one magnetic run in fifty ended in another state."}, "notes": ["A learned potential took the relaxation's first steps, and DFT finished it. No distortion of lower symmetry was looked for, except any that an order of spins or orbitals brings, so the crystal may be unstable against one.", "The values with spin–orbit coupling rest on a further run, with no atom moved and the spins started along c. All the others leave it out. In our tests on six compounds, our DFT code and VASP differed by 0.01 eV per atom on average in the coupling's effect on the formation energy.", "The hull is built from a list of measured and predicted phases of these elements, in the same method. Most of those were relaxed by a learned potential and then loosely by DFT, which in a few left the potential's cell as it was.", "The energies of the metals with a U, and of O₂, F₂ and Cl₂, each have a shift that is fitted to measured formation enthalpies.", "A label such as Br1 counts that element's sites, in the structure's order.", "The formation energy is relative to bcc Cs, hcp Tl, Ni's fitted energy and solid Br₂.", "Our list of phases has no other structure of this formula, so none was compared.", "Its gap is called direct or indirect in the zone of the magnetic cell, which is twice as large as the crystal's primitive cell and folds its bands.", "In our tests on five chlorides and bromides, the gap in r²SCAN with a U was up to 1.5 eV too narrow.", "r²SCAN+U+rVV10 can choose the wrong magnetic order, or give one to a crystal that really has none."], "caution": "Some of these results are doubtful; see the notes after them.", "structure": {"cell": {"a": 6.53, "b": 7.385, "c": 9.866, "beta": 102.27}, "sites": [["Cs", "2e", 0.2214, 0.25, 0.4146], ["Tl", "2e", 0.6541, 0.25, 0.9681], ["Ni", "2e", 0.1016, 0.25, 0.799], ["Br", "2e", 0.1795, 0.25, 0.0486], ["Br", "2e", 0.7782, 0.25, 0.6331], ["Br", "4f", 0.2921, -0.0065, 0.7427]], "relaxed_in": "r²SCAN+U+rVV10 (U = 2.4 eV on Ni)", "before_relaxation": {"source": "a calculated one from the Alexandria database", "space_group": "P2_1/m", "cell": {"a": 6.866, "b": 7.685, "c": 10.166, "beta": 105.96}, "sites": [["Cs", "2e", 0.2049, 0.25, 0.419], ["Tl", "2e", 0.6572, 0.25, 0.9641], ["Ni", "2e", 0.0916, 0.25, 0.8038], ["Br", "2e", 0.1928, 0.25, 0.0482], ["Br", "2e", 0.7751, 0.25, 0.6328], ["Br", "4f", 0.272, 0.0046, 0.7509]]}}, "values": {"formation_energy_eV_per_atom": -1.117, "energy_above_hull_meV_per_atom": 63, "band_gap_eV": 2.15, "gap_is_direct": false, "least_direct_gap_eV": 2.17, "density_g_per_cm3": 5.11, "volume_Å3_per_atom": 33.2, "magnetic_order": "antiferromagnetic", "kind_of_order_is_decided_in_this_method": true, "net_moment_μB_per_formula_unit": 0.0, "formation_energy_with_spin_orbit_eV_per_atom": -1.089, "band_gap_with_spin_orbit_eV": 2.11, "dimensions_of_bonding": 3, "is_polar": false, "nearest_neighbours_Å": {"Ni–Br": 2.38, "Tl–Br": 3.33, "Cs–Br": 3.56}, "neighbours": {"Cs": "11 Br at 3.56 to 4.22 Å and 1 Ni at 4.03 Å", "Tl": "9 Br at 3.33 to 3.86 Å and 2 Ni at 3.64 and 3.66 Å", "Ni": "4 Br (1 at 2.38, 2 at 2.40 and 1 at 2.41 Å) [NiBr₄ tetrahedron, angles 103 to 132°]", "Br1": "1 Ni at 2.41 Å, 4 Tl (1 at 3.35, 1 at 3.36 and 2 at 3.86 Å) and 1 Cs at 3.56 Å", "Br2": "1 Ni at 2.38 Å, 1 Tl at 3.57 Å and 4 Cs (2 at 3.72, 1 at 3.81 and 1 at 3.96 Å)", "Br3": "1 Ni at 2.40 Å, 2 Tl at 3.33 and 3.45 Å and 3 Cs (1 at 3.69, 1 at 3.83 and 1 at 4.22 Å)"}, "lowest_mixture_of_other_formulas": [{"formula": "CsNiBr3", "space_group": "P6_3/mmc", "share_of_atoms": 0.714, "formation_energy_eV_per_atom": -1.27, "structure_is_from": "the Materials Project"}, {"formula": "TlBr", "space_group": "Pm-3m", "share_of_atoms": 0.286, "formation_energy_eV_per_atom": -0.954, "structure_is_from": "the Materials Project"}], "energy_above_that_mixture_meV_per_atom": 63}, "notes_on_the_results": {"notes": ["Through its 9 Br, Tl shares faces with 2 Tl and 1 Ni, edges with 2 Tl and 3 Ni, and corners with 4 Tl. Through its 4 Br, Ni shares a face with 1 Tl, and edges with 3 Tl. That count leaves out Cs.", "Occupations of the d shells' natural orbitals, out of 1 for each spin, with U = 2.4 eV on Ni: Ni, majority 1.00 × 4, 0.99 and minority 1.00 × 2, 0.99, 0.18, 0.17.", "The electrons with a U may settle in several states, and this is the lowest that a search found in this cell."]}, "run_times": {"relaxation_and_ground_state": ["The learned potential PET-OMat, first guess at the structure, which DFT may not use (14 atoms): 14 s on 4 vCPUs (AMD EPYC).", "Our DFT code, r²SCAN+U+rVV10 single point, 12 runs (spin-polarised): from 8 s (14 atoms, 24 k-points) to 27 s (28 atoms, 8 k-points, light settings) on 16 vCPUs, summing to 3.0 min.", "Our DFT code, r²SCAN+U+rVV10 single point, 6 runs (14 atoms, light settings): from 10 s (12 k-points) to 24 s (12 k-points, spin-polarised) on 4 vCPUs (Intel Xeon), summing to 2.0 min.", "Our DFT code, r²SCAN+U+rVV10 search for the lowest filling of the orbitals, 2 runs (spin-polarised, light settings): 81 s (28 atoms, 3 k-points) and 1.8 min (14 atoms, 6 k-points) on 4 vCPUs (Intel Xeon).", "Our DFT code, r²SCAN+U+rVV10 relaxation, 4 runs (spin-polarised): from 19 s (14 atoms, 90 k-points, 2 steps) to 85 s (28 atoms, 45 k-points, 3 steps) on 16 vCPUs, summing to 2.7 min.", "Our DFT code, r²SCAN+U+rVV10 single point with band energies, 4 runs (28 atoms, spin-polarised): from 24 s (8 k-points, bands at 13 k-points) to 2.8 min (45 k-points, bands at 96 k-points) on 16 vCPUs (Intel Xeon), summing to 6.4 min.", "Our DFT code, r²SCAN+U+rVV10+SOC single point with band energies (28 atoms, 8 k-points, bands at 13 k-points): 74 s on 16 vCPUs (Intel Xeon).", "Together these used 3.9 vCPU-hours."]}}